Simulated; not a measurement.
{"formula": "Sr2Cu3AuAs4", "space_group": "P-4m2", "property": "optical response and colour of a metal", "method": {"name": "r²SCAN", "program": "dft", "known_error": "In our tests on 21 metals, its reflectance near 633 nm missed the measured one by 4 percentage points in the median, but by 19 to 28 in copper, TiN and AuAl₂, and in an earlier test by 38 in VN."}, "notes": ["The spectrum is that of independent particles, without local fields or spin–orbit coupling. The free electrons' damping isn't calculated, but taken as 0.1 eV. The transitions between bands are smeared by 0.1 eV, and their lifetimes, which would smooth peaks and dips, are left out.", "A reflectance is a flat surface's at normal incidence, and the colour is that of its mirror reflection in daylight. They and ε are means over polarisations. The film is free-standing and has that mean ε, and the sunlight is AM1.5G. The sphere is far smaller than the wavelength, and a value for a range is a mean over photon energy. The dip is the lowest clear local minimum from 390 to 750 nm, and its place is only rough.", "r²SCAN puts the filled d bands of Cu too high, so any transitions from them begin too low, in a true metal by some tenths of an eV.", "The lowest plasmon is taken as the first energy at which ε₁ rises through zero with an ε₂ under 2, or under 5 if that zero is sharp. The strongest peak of energy loss can lie far higher. Over 8 eV ε₁ often grazes zero, so the plasmon can be many eV wide, and another zero could have counted. Its energy hasn't been tested against measurement."], "structure": {"cell": {"a": 4.377, "c": 10.149}, "sites": [["Sr", "2g", 0, 0.5, 0.2514], ["Cu", "1a", 0, 0, 0], ["Cu", "2g", 0, 0.5, 0.6184], ["Au", "1b", 0.5, 0.5, 0], ["As", "1c", 0.5, 0.5, 0.5], ["As", "1d", 0, 0, 0.5], ["As", "2g", 0, 0.5, 0.858]], "relaxed_in": "r²SCAN", "starting_structure": "a calculated one from the Alexandria database"}, "values": {"unscreened_plasma_energy_of_free_electrons_eV": 4.33, "least_unscreened_plasma_energy_over_polarisations_eV": 2.45, "polarisation_of_plasmon_and_onset": "across c", "lowest_plasmon_eV": 14.43, "interband_onset_eV": null, "reflectance_percent": {"450 nm": 38, "550 nm": 37, "633 nm": 34, "650 nm": 35}, "permittivity_at_633_nm": {"ε1": 4.9, "ε2": 7.6}, "dip_in_reflectance": {"wavelength_nm": 600, "reflectance_percent": 33}, "interband_ε2": {"0.5 eV": 55, "0.75 eV": 30, "1 eV": 16, "1.25 eV": 7.7, "1.5 eV": 5.7, "2 eV": 7.6, "3 eV": 12, "5 eV": 8.0}, "colour_CIELAB": {"L*": 67, "a*": -3, "b*": -2, "C*": 4}, "sunlight_absorbed_by_an_opaque_piece_percent": 49, "daylight_through_a_10_nm_film_percent": 41, "width_of_hyperbolic_range_eV": 0.23, "absorption_of_a_small_sphere_in_water_um2_per_um3": {"400 to 700 nm": 16, "700 to 1350 nm": 11}, "mean_interband_ε2_from_800_to_2500_nm": 20}, "ground_state": {"method": "r²SCAN", "program": "dft", "energy_above_hull_meV_per_atom": 36, "magnetic_order": "none"}, "notes_on_the_results": {"notes": ["The free electrons' plasma energy is 4.33 eV (5.0 across c and 2.5 along c). The plasmon is given for light polarised across c, where the crystal conducts best. That polarisation's ε₁ first rises through zero at 1.88 eV, but with an ε₂ of 6.5 that is too damped to count as a plasmon. The lowest zero that is sharp, or has little loss, is the plasmon at 14.43 eV. By axis, the lowest plasmons are: none under 8 eV (a zero at 1.88 eV is too damped) across c and 1.24 eV along c.", "Up to 8 eV, the mean ε₂ of the transitions between bands has a local peak of 12 at 3.0 eV. For light polarised across c, the ε₂ of the transitions between bands is already over 1 at 0.3 eV, the lowest energy that is looked at, so no onset is given. A clear window, in which it stays under 1 just above the plasmon, is looked for only where the plasmon lies under 5 eV.", "At 633 nm, depending on the polarisation, it reflects 32% across c and 38% along c, a contrast of 6 points.", "Between 0.5 and 5 eV, a small sphere of it in water absorbs with its most prominent peak at 1.71 eV, where its cross-section for each volume is 21 μm² per μm³ and ε is −3.1 + 6.1i for the polarisation that absorbs most. By 5 eV that cross-section has risen further, to 59. The sphere's plasmon needs ε₁ near −3.5 and a small ε₂.", "From 1.34 eV to 1.57 eV the crystal is hyperbolic: ε₁ is negative for one polarisation and positive for another, and in both larger in size than ε₂. The loss matters least at 1.40 eV, where ε is −12 + 8.8i across c and 4.5 + 3.3i along c. Its lower end is set by the positive ε₁, and just beyond it ε is 2.9 + 3.1i along c. Its upper end is set by the negative ε₁, and just beyond it ε is −6.7 + 6.7i across c."]}, "run_times": {"this_property": ["r²SCAN single point with independent-particle optics (10 atoms, 294 k-points, 147-point k-mesh for the optics, 147 bands, k·p interpolation between the k-points): 90 s on 4 vCPUs (AMD EPYC)."]}}